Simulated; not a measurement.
{"formula": "Na3U2NpN6", "space_group": "C2/m", "property": "magnetic ground state among collinear orders", "method": {"name": "r²SCAN", "program": "dft", "known_error": "On compounds of Ce, Yb and the actinides in our tests, it told rightly whether a magnet has a net moment or is an antiferromagnet in 29 of 41, and gave moments to 30 of 43 that have no magnetic order."}, "notes": ["The moments are spins alone, and a site's is that within a sphere whose radius is about 0.4 of its atom's shortest bond.", "A label such as N1 counts that element's sites, in the structure's order.", "The values with spin–orbit coupling rest on a further run, with no atom moved and the spins started along c. All the others leave it out. A small change in an actinide's spin doesn't show that the coupling matters little.", "The polarisation is averaged over about 0.1 eV.", "A partly filled 5f shell has several states in r²SCAN, and a calculation can end in one that is up to 0.1 eV per atom above the lowest, with another gap and another ranking of the magnetic orders. In our tests, r²SCAN's volumes for metals with moments on uranium, plutonium or americium ran from 6% too small to 15% too large. In our tests against measurement, r²SCAN bound U₂N₃ too strongly, by 0.12 to 0.15 eV per atom, though it had UN's formation energy right.", "The moments on uranium and neptunium are the spins alone, without the orbital moment, which opposes the spin and is usually as large or larger. The real moments on uranium and neptunium, and their order, may be quite different, and in many such metals they vanish.", "r²SCAN can give a metal moments that are too large, or that the real one lacks, and can choose the wrong order."], "caution": "Some of these results are doubtful; see the notes after them.", "structure": {"cell": {"a": 15.24, "b": 3.49, "c": 6.901, "beta": 101.71}, "sites": [["Na", "2a", 0, 0, 0], ["Na", "4i", 0.3325, 0, 0.6646], ["U", "4i", 0.3332, 0, 0.1675], ["Np", "2c", 0, 0, 0.5], ["N", "4i", 0.156, 0, 0.6264], ["N", "4i", 0.1813, 0, 0.0448], ["N", "4i", 0.4827, 0, 0.2848]], "relaxed_in": "r²SCAN", "starting_structure": "a calculated one from the Alexandria database"}, "values": {"magnetic_order": "ferromagnetic", "kind_of_order_is_decided_in_this_method": false, "net_moment_μB_per_formula_unit": 4.0, "magnetisation_T": 0.26, "site_moments_μB": {"U": 0.75, "Np": 2.25, "N1": -0.07, "N2": -0.07, "N3": -0.14}, "spin_polarisation_at_fermi_level_percent": 100, "whole_band_gap_of_the_insulating_spin_eV": 2.43, "with_spin_orbit": {"sizes_of_spin_moments_μB": {"U": 0.65, "Np": 2.09}, "net_spin_moment_μB_per_formula_unit": 3.69}, "without_it_on_the_same_k_points": {"sizes_of_spin_moments_μB": {"U": 0.75, "Np": 2.25}, "net_spin_moment_μB_per_formula_unit": 4.0}, "list_of_orders": [{"order": "parallel spins", "energy_meV_per_magnetic_atom": 0}, {"order": "spins opposed in none of the U–U pairs at 3.49 Å, none of the Np–U pairs at 3.52 Å, all of the U–U pairs at 3.53 Å and all at 5.94 Å", "energy_meV_per_magnetic_atom": 0.2}, {"order": "spins opposed in none of the U–U pairs at 3.49 Å, none of the Np–U pairs at 3.52 Å, none of the U–U pairs at 3.53 Å and all at 5.94 Å", "energy_meV_per_magnetic_atom": 0.6}, {"order": "Np opposed to U (spins opposed in none of the U–U pairs at 3.49 Å, all of the Np–U pairs at 3.52 Å, none of the U–U pairs at 3.53 Å and none at 5.94 Å)", "energy_meV_per_magnetic_atom": 15.6}, {"order": "spins opposed in all of the U–U pairs at 3.49 Å, half of the Np–U pairs at 3.52 Å, half of the U–U pairs at 3.53 Å and half at 5.94 Å", "energy_meV_per_magnetic_atom": 58}]}, "ground_state": {"method": "r²SCAN", "program": "dft", "energy_above_hull_meV_per_atom": 12}, "notes_on_the_results": {"notes": ["By their coarse meshes of k-points, the list's energies can be several meV off.", "The magnetic order is undecided, since the lowest states are too close to rank with confidence. One of them has opposed spins and no net moment, and the values are for another.", "This is the lowest state found from 15 collinear starts. The list's distances and energies, per U or Np atom, are from rougher runs with fewer k-points, on the structure relaxed from parallel spins. With the full k-points, and relaxed only where that promised a gain, the best other state lies 0.8 meV per U or Np atom higher. The list leaves out further states, from +1.6 up.", "It is a half-metal, with its gap in the minority spin. DFT can miss strong correlation in the 5f bands of uranium and neptunium, so the real states at the Fermi level may be quite different."]}}